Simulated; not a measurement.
{"step": "Ti(CH3)Cl3* + SiI3* → Ti(CH3)Cl2* + SiClI3*", "face": "C49-TiSi₂(021)", "about": "Part of a network of reactions for the thermal atomic layer deposition of TiSi2 on itself. The slab was cut from the crystal at rev-vdW-DF2's lattice (a = 3.537, b = 13.585, c = 3.572 Å), and is 8.6 Å thick, with its lowest 56% of atoms held and Si outermost. In rev-vdW-DF2 it had the lowest surface energy, by only 0.1%, of 34 endings of 9 low-index faces that aren't polar, each in its smallest cell, at chemical potentials midway between those of the film's equilibria with its two neighbouring solids. In rev-vdW-DF2's tests of this slab with Cl, CO and an adatom, a finer k-mesh than the energies' moved an energy of adsorption by up to 0.010 eV (0.7%), a wider cell (where the site was the same) by 0.01 eV (0.8%), and more held layers by 0.04 eV (3.3%), where the percentages are of those energies' mean size. By rev-vdW-DF2's static energies this ending would take up more Si even at the film's Si-poor limit, so a lone fragment here binds to a face that would probably be partly covered. The solid TiSi2 of a cycle's reactions is the usual form, against which this one's static energy is -0.015 eV an atom in rev-vdW-DF2. The film is taken to be this form of the crystal, though it may grow in another, or be amorphous.", "method": "Plane-wave PAW DFT in our DFT code. rev-vdW-DF2 made the structures and vibrations, from starts that learned potentials proposed, and r²SCAN+rVV10, optB88-vdW and RPBE are single points on those structures. optB88-vdW is close kin to rev-vdW-DF2, so their agreement shows little, and RPBE has no dispersion, so it binds large fragments too weakly. A star marks what is adsorbed. Each fragment is alone in its cell on a clean face, where a film that grows is crowded and rough. Energies are electronic, with no zero-point energy unless they say so. The slab is Ti30Si60, with its lowest 50 atoms held, in a cell of 1.36 nm² by 27.5 Å, with a dipole correction. Its k-mesh is 2×2 shifted for structures and 3×3 for energies, which are extrapolated from a Gaussian smearing of 0.2 eV. Each energy had a search for lower electronic states. rev-vdW-DF2's also tested for a magnet, and the other methods have spin only where it found one. Wavenumbers are with the slab held still, so by the reduced mass the stretch of a bond to one of its atoms is too low, by up to about half where that atom is much the lighter. Reactants and products are each at their lowest found, and apart, from runs that aren't among those timed here. For a metal complex that any cycle doses, a whole silane, H2, O2, O3 and N2O, that is only among the forms in which it lands from the gas. Atoms count as bonded within 1.22 times the sum of their covalent radii plus 0.1 Å, and hollows of different stacking aren't told apart.", "search": "The learned potential PET-MAD began 36 scans and 80 guesses with the bonds half made, and refined the lowest. Another learned potential climbed from 32 copies of the lowest tops. DFT tried 1 of the lowest paths, and a lower one may exist. Moves between sites and conformers are taken to be faster than the step. One calculator jumped between all these structures, which is the likely cause of any warning on its trajectory's energy.", "known_errors": ["Against 15 barriers of small molecules on Ru, Rh, Ir and NiAl, derived from measurements (three are those of functionals that match molecular beams, one of them RPBE), the mean absolute error was 0.41 eV (46% of the mean size) in rev-vdW-DF2, 0.50 (55%) in r²SCAN+rVV10, 0.35 (39%) in optB88-vdW and 0.16 (18%) in RPBE. On average rev-vdW-DF2 put the 7 from the gas 0.56 eV (77%) too low, the 5 splittings on the surface 0.29 eV (31%) too low and the 3 recombinations 0.28 eV (22%) too high. In rev-vdW-DF2, 29 differences between them of over 0.2 eV (0.87 on average) were 58% off, and 86% had the right sign. So rev-vdW-DF2 missed our pass mark (0.2 eV and 25%, with differences under 50% off and 85% right in sign). RPBE met it. Trends between faces are barely tested. No measured case had a halogen, a precursor or a large ligand, or was on Mo or a silicide.", "In all 26 whole reactions that were checked against tabulated enthalpies (of metal halides, carbonyls and RuO₄), all four methods put the way from the gaseous precursor to the film too far uphill, by a mean 1.6 to 1.9 eV a molecule (47% to 57% of the mean size). Their spread doesn't show this error, and how it's shared among the steps is unknown.", "A random 162 steps were searched again on PET-MAD alone, about three times as hard and from another seed. In rev-vdW-DF2 its top was over 0.1 eV lower (about 14% of a typical barrier) in 24, and that much higher in 11. Only 10 of the lower ones were converged saddles that lead to the products, and those were at most 0.5 eV lower.", "As a test of the program alone, VASP made r²SCAN+rVV10 single points on the same structures for 1099 steps of smaller fragments without spin. Its barriers differed from our DFT code's by a mean 0.004 eV (0.6% of their mean size), and by at most 0.03."], "outcome": "The top is a saddle that was converged on DFT's forces, with a negative curvature along its mode. DFT relaxations from its two sides gave the structures before and after it. Those could stop at 0.05 eV/Å, so either may be a shelf and no true minimum. It's the highest point of a path of several stages, not all of which DFT followed. The reactants are still whole on both sides of this saddle, so it only changes how they're bound. A further search went on from there towards the products, and its top lies 0.37 eV lower in rev-vdW-DF2.", "top_above_the_reactants_eV": {"rev-vdW-DF2": 0.69, "r²SCAN+rVV10": 0.63, "optB88-vdW": 0.49, "RPBE": 0.61, "range": "0.20 eV, 33% of their mean size (0.20 eV without RPBE)"}, "rates": {"about": "By transition-state theory, at kT/h over the highest in free energy of the top and the two sides, with no tunnelling, diffusion or count of equivalent paths. Where two fragments meet, a constant is per site, and is to be multiplied by both coverages. The adsorbate's atoms vibrate harmonically on a rigid slab, with imaginary modes and those under 50 cm⁻¹ raised to that, which understates the entropy of what is loosely bound.", "°C": [200, 300, 400], "forward": {"rev-vdW-DF2_zero_point_change_to_the_top_eV": -0.01, "rev-vdW-DF2_prefactor_over_the_top_at_300_°C_per_s": "2.0e+12", "log10_rate_constant_per_s": {"rev-vdW-DF2": [5.1, 6.3, 7.2], "r²SCAN+rVV10": [5.7, 6.8, 7.6], "optB88-vdW": [7.1, 8.0, 8.7], "RPBE": [5.9, 7.0, 7.8], "range": [2.0, 1.7, 1.5], "range_without_RPBE": [2.0, 1.7, 1.5]}}, "backward": {"rev-vdW-DF2_zero_point_change_to_the_top_eV": -0.08, "rev-vdW-DF2_prefactor_over_the_top_at_300_°C_per_s": "1.6e+14", "log10_rate_constant_per_s": {"rev-vdW-DF2": [10.2, 11.0, 11.6], "r²SCAN+rVV10": [9.2, 10.1, 10.8], "optB88-vdW": [11.8, 12.3, 12.7], "RPBE": [10.9, 11.6, 12.0], "range": [2.6, 2.2, 1.9], "range_without_RPBE": [2.6, 2.2, 1.9]}}}, "in_rev-vdW-DF2": {"apart": {"Ti(CH3)Cl3*": "no bond to the slab", "SiI3*": "I to 1 Si and 1 Ti; Si to 1 Si and 1 Ti; I to 1 Si and 2 Ti", "Ti(CH3)Cl2*": "Ti to 3 Si and 3 Ti; C to 1 Si; Cl to 2 Ti", "SiClI3*": "no bond to the slab"}, "along_the_path": {"before": {"eV_against_the_top_on_the_structures_mesh": -0.15, "parting_Ti1–Cl6_Å": 2.19, "forming_Cl6–Si10_Å": 4.97, "bonded": "Si to 1 Si"}, "top": {"eV_against_the_top_on_the_structures_mesh": 0.0, "parting_Ti1–Cl6_Å": 2.25, "forming_Cl6–Si10_Å": 3.72, "bonded": "Ti to 1 Si; Si to 1 Si"}, "after": {"eV_against_the_top_on_the_structures_mesh": -0.34, "parting_Ti1–Cl6_Å": 2.33, "forming_Cl6–Si10_Å": 3.51, "bonded": "Ti to 1 Si; Cl to 1 Ti; Cl to 1 Si; Si to 1 Si"}}, "at_the_top": {"bonds_to_the_slab_Å": {"Ti1–Si(s)": [3.15], "Si10–Si(s)": [2.38]}, "own_bonds_Å": {"Ti1–C2": 2.06, "Ti1–Cl6": 2.25, "Ti1–Cl7": 2.23, "Ti1–Cl8": 2.2, "I9–Si10": 2.49, "Si10–I11": 2.53, "Si10–I12": 2.48}, "bader_charge_e": -0.38, "bader_charges_e": {"Ti1": 1.85, "C2": -0.44, "Cl6": -0.61, "Cl7": -0.57, "Cl8": -0.51, "I9": -0.4, "Si10": 0.99, "I11": -0.36, "I12": -0.41}, "work_function_eV": {"clean": 4.95, "with_it": 5.24}, "largest_move_of_a_slab_atom_Å": 0.12, "wavenumbers_cm-1": "35i 15 18 23 28 35 39 43 46 47 58 59 73 74 103 116 120 132 142 169 189 313 342 349 359 396 411 507 518 532 1074 1330 1354 2889 2980 3024", "structure_Å": "Ti1 0.00 0.00 2.87; C2 -1.87 0.83 2.69; H3 -2.32 0.98 3.69; H4 -2.51 0.18 2.08; H5 -1.74 1.81 2.19; Cl6 1.71 1.30 2.19; Cl7 -0.12 -2.19 2.52; Cl8 0.24 0.13 5.06; I9 3.88 4.27 3.24; Si10 1.68 5.01 2.35; I11 1.72 7.54 2.44; I12 -0.19 4.38 3.85; Si(s) -0.25 -0.03 -0.27; Si(s) 1.24 4.34 0.11"}}, "notes": ["Ti(CH3)Cl3* is taken as it lands from the gas, with no full bond from its Ti to the slab. A form with one may be much lower, and may be the one in which it lands on another face.", "SiClI3* is taken as it lands from the gas, with no full bond from its Si to the slab. A form with one may be much lower, and may be the one in which it lands on another face."], "doubts": ["Some of these results are doubtful; see the notes after them."], "notes_on_the_results": {"doubts": ["SiI3* moves an atom of the slab by 1.19 Å, so it doesn't simply lie on the face as that was cut.", "Ti(CH3)Cl2* moves an atom of the slab by 1.48 Å, so it doesn't simply lie on the face as that was cut."]}, "run_times": ["a search for a fragment's poses with the learned potential PET-MAD (98 atoms): 825 s on 16 vCPUs (Intel Xeon).", "a search for a step's saddles with the learned potential PET-MAD, 2 runs (102 atoms): 1,914 to 4,783 s each on 16 vCPUs (Intel Xeon).", "rev-vdW-DF2 search for a saddle and its ends in our DFT code, with the learned potential PET-MAD choosing the steps, 2 runs (102 atoms): 891 to 6,158 s each on 16 vCPUs (AMD EPYC).", "rev-vdW-DF2 relaxation of a slab in our DFT code (90 atoms): 52 s on 16 vCPUs (Intel Xeon).", "rev-vdW-DF2 single point on a slab in our DFT code, with a search for lower electronic states, 3 runs (90 to 102 atoms): 22 to 345 s each on 16 vCPUs (AMD EPYC).", "r²SCAN+rVV10 single point on a slab in our DFT code, with a search for lower electronic states, 2 runs (90 to 102 atoms): 124 to 224 s each on 16 vCPUs (AMD EPYC).", "optB88-vdW single point on a slab in our DFT code, with a search for lower electronic states, 2 runs (90 to 102 atoms): 64 to 68 s each on 16 vCPUs (AMD EPYC, Intel Xeon).", "RPBE single point on a slab in our DFT code, with a search for lower electronic states, 2 runs (90 to 102 atoms): 38 to 64 s each on 16 vCPUs (AMD EPYC, Intel Xeon).", "searches for saddles and their ends with a learned potential, and not DFT (102 atoms): 32 s on one shared H100.", "rev-vdW-DF2 force constants of an adsorbate by finite differences in our DFT code, 2 runs (102 atoms): 703 to 1,446 s each on 16 vCPUs (AMD EPYC, Intel Xeon)."]}